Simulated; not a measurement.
{"formula": "SrCaAu2Bi2", "space_group": "P-3m1", "property": "relaxed structure and formation energy", "method": {"name": "r²SCAN+rVV10", "program": "dft"}, "notes": ["DFT took every step of the relaxation. No distortion of lower symmetry was looked for, except any that an order of spins or orbitals brings, so the crystal may be unstable against one.", "The values with spin–orbit coupling rest on a further run, with no atom moved. All the others leave it out. In our tests on four compounds of Pb, formation energies lay 0.12 eV per atom below measured enthalpies on average without the coupling, and 0.03 below with it.", "The hull is built from a list of measured and predicted phases of these elements, in the same method. Most of those were relaxed by a learned potential and then loosely by DFT, which in a few left the potential's cell as it was.", "In our tests the cohesive energies of 22 transition metals missed by 0.4 eV per atom on average, and a compound carries its elements' errors in proportion.", "Without spin–orbit coupling, which lowers free atoms of Tl, Pb, Bi and Po, the cohesive energy is too high.", "The states at the Fermi level are averaged over about 0.1 eV.", "The formation energy is relative to fcc Sr (ferromagnetic in r²SCAN+rVV10, unlike the real metal; the moments lower that metal by about 8 meV per Sr atom), fcc Ca, fcc Au and rhombohedral Bi.", "Our list of phases has no other structure of this formula, so none was compared."], "values": {"formation_energy_eV_per_atom": -0.776, "energy_above_hull_meV_per_atom": 36, "cohesive_energy_eV_per_atom": 3.59, "band_gap_eV": 0.0, "states_at_fermi_level_per_eV_per_atom": 0.06, "unenhanced_sommerfeld_coefficient_mJ_per_K2_per_mol_of_atoms": 0.15, "density_g_per_cm3": 9.35, "volume_Å3_per_atom": 27.81, "magnetic_order": "none", "formation_energy_with_spin_orbit_eV_per_atom": -0.755, "band_gap_with_spin_orbit_eV": 0.0, "states_at_fermi_level_with_spin_orbit_per_eV_per_atom": 0.04, "dimensions_of_bonding": 3, "is_polar": false, "nearest_neighbours_Å": {"Au–Bi": 2.79, "Ca–Au": 3.28, "Sr–Bi": 3.46}, "neighbours": {"Sr": "6 Bi at 3.46 Å and 6 Au at 3.68 Å", "Ca": "6 Au at 3.28 Å and 6 Bi at 3.48 Å", "Au": "3 Bi at 2.79 Å, 3 Ca at 3.28 Å and 3 Sr at 3.68 Å", "Bi": "3 Au at 2.79 Å, 3 Sr at 3.46 Å and 3 Ca at 3.48 Å"}, "lowest_mixture_of_other_formulas": [{"formula": "CaAuBi", "space_group": "F-43m", "share_of_atoms": 0.5, "formation_energy_eV_per_atom": -0.794, "structure_is_from": "the Materials Project"}, {"formula": "SrAuBi", "space_group": "P6_3/mmc", "share_of_atoms": 0.5, "formation_energy_eV_per_atom": -0.83}], "energy_above_that_mixture_meV_per_atom": 36, "lower_form_from_a_second_start": {"space_group": "P3m1", "cell": {"a": 4.803, "c": 8.185}, "sites": [["Sr", "1a", 0, 0, 0], ["Ca", "1a", 0, 0, 0.4954], ["Au", "1b", "1/3", "2/3", 0.3199], ["Au", "1c", "2/3", "1/3", 0.7748], ["Bi", "1b", "1/3", "2/3", 0.7167], ["Bi", "1c", "2/3", "1/3", 0.2361]]}}, "structure": {"cell": {"a": 4.792, "c": 8.389}, "sites": [["Sr", "1a", 0, 0, 0], ["Ca", "1b", 0, 0, 0.5], ["Au", "2d", "1/3", "2/3", 0.2889], ["Bi", "2d", "1/3", "2/3", 0.7516]], "relaxed_in": "r²SCAN+rVV10", "before_relaxation": {"source": "a calculated one from the Open Quantum Materials Database", "space_group": "P3m1", "cell": {"a": 4.847, "c": 8.319}, "sites": [["Sr", "1a", 0, 0, 0], ["Ca", "1a", 0, 0, 0.4989], ["Au", "1b", "1/3", "2/3", 0.3033], ["Au", "1c", "2/3", "1/3", 0.713], ["Bi", "1b", "1/3", "2/3", 0.7537], ["Bi", "1c", "2/3", "1/3", 0.2398]]}}, "notes_on_the_results": {"notes": ["The crystal's relaxation began in space group P3m1 with 6 atoms in the primitive cell, and ended within 0.03 Å of the higher symmetry of space group P-3m1.", "Started from a learned potential's guess instead, DFT relaxes the crystal into another form, with space group P3m1 and 27.25 Å³ per atom, which is 10 meV per atom lower, and which the energy above the hull doesn't count.", "Neighbours in that form: Sr has 6 Au (3 at 3.33 and 3 at 3.81 Å) and 6 Bi (3 at 3.38 and 3 at 3.61 Å). Ca has 6 Au (3 at 3.12 and 3 at 3.59 Å) and 6 Bi (3 at 3.31 and 3 at 3.49 Å). Au1 has 4 Bi (3 at 2.86 and 1 at 3.25 Å), 3 Ca at 3.12 Å and 3 Sr at 3.81 Å. Au2 has 3 Bi at 2.81 Å, 3 Sr at 3.33 Å and 3 Ca at 3.59 Å. Bi1 has 4 Au (3 at 2.81 and 1 at 3.25 Å), 3 Ca at 3.31 Å and 3 Sr at 3.61 Å. Bi2 has 3 Au at 2.86 Å, 3 Sr at 3.38 Å and 3 Ca at 3.49 Å.", "The other values and the later notes are of the crystal, and not of that form.", "No lower state came from starting with parallel spins.", "It has no gap, as the valence and conduction bands overlap, by at least 0.32 eV.", "With spin–orbit coupling any gap is at most 0.03 eV."], "on_the_method": {"known_error": "On compounds with a large volume per atom in our tests, it missed measured formation enthalpies by 0.06 eV per atom and volumes by 1.7% on average. Its competing phases and elements may have used any of our builds. Put on one zero, their energies agreed within 0.13 meV per atom in nine of ten, but about one magnetic run in fifty ended in another state."}}, "run_times": {"relaxation_and_ground_state": ["The learned potential PET-MAD, first guess at the structure, which DFT may not use (6 atoms): 17 s on 4 vCPUs (AMD EPYC).", "r²SCAN+rVV10 single point, 9 runs (6 atoms): from 8 s (243 k-points, light settings) to 15 s (243 k-points, spin-polarised, light settings) on 4 vCPUs (AMD EPYC), summing to 1.7 min.", "r²SCAN+rVV10 relaxation, 2 runs (6 atoms, 144 k-points): 15 s (4 steps) and 30 s (10 steps) on 4 vCPUs (AMD EPYC).", "r²SCAN+rVV10 relaxation, 3 runs (6 atoms): from 15 s (288 k-points, 7 steps) to 17 s (648 k-points, 5 steps) on 16 vCPUs (AMD EPYC), summing to 48 s.", "r²SCAN+rVV10 single point with band energies, 2 runs (6 atoms, 320 k-points): 14 s (bands at 161 k-points) and 18 s (bands at 538 k-points) on 16 vCPUs (AMD EPYC).", "r²SCAN+rVV10 single point with band energies, 2 runs (6 atoms, 320 k-points): 13 s (bands at 15 k-points) and 18 s (bands at 42 k-points) on 4 vCPUs (AMD EPYC).", "r²SCAN+rVV10 single point with density of states (6 atoms, 144 k-points, 1,152-point k-mesh for the density of states): 22 s on 4 vCPUs (AMD EPYC).", "r²SCAN+rVV10+SOC single point with density of states (6 atoms, 144 k-points, 1,152-point k-mesh for the density of states): 53 s on 16 vCPUs (AMD EPYC).", "r²SCAN+rVV10+SOC single point with band energies (6 atoms, 144 k-points, bands at 11 k-points): 12 s on 16 vCPUs (AMD EPYC).", "Together these used 53 vCPU-minutes."]}}